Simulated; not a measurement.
{"formula": "Y3Au3Sb4", "space_group": "I-43d", "property": "point defect", "of": {"defect": "interstitial Sb"}, "method": {"name": "r²SCAN supercell at one k-point, searched from several starting structures in PBEsol, corrected for its size, and set against HSE06's band edges", "program": "VASP 6.6.1, with our DFT code for the band edges and the permittivity, and pydefect 0.10.1 for the correction"}, "notes": ["Each charge's spin was chosen at a k-point that splits degenerate levels, and in PBEsol unless another came close there, so a higher one may be the true one. Only its likeliest places were calculated, so a lower one may have been missed. Only the nearest neighbours are listed, so longer bonds may be left out."], "caution": "Some of these results are doubtful; see the notes after them.", "values": {"host_band_gap_eV": 0.97, "stable_charges": [1, 0], "further_charges_may_be_stable": true, "transition_levels": [{"charges": "+1/0", "above_valence_band_eV": 0.96, "below_conduction_band_eV": 0.01, "kind": "shallow donor"}], "formation_energy_with_fermi_level_at_valence_band_top_eV": {"+1": 2.22, "0": 3.19}, "formation_energy_with_fermi_level_in_mid_gap_eV": 2.71, "growth_for_these_energies": {"favours_the_defect": "most", "chemical_potentials_from_elements_at_0_K_eV": {"Sb": 0.0}, "in_equilibrium_with": ["elemental Sb"]}, "opposite_growth": {"chemical_potentials_from_elements_at_0_K_eV": {"Sb": -0.35}, "in_equilibrium_with": ["solid YAu₃ from the Materials Project", "solid YSb from the Materials Project"], "adds_to_formation_energy_eV": 0.35}}, "structure": {"cell": {"a": 9.908}, "sites": [["Y", "12a", 0.375, 0, 0.25], ["Au", "12b", 0.875, 0, 0.25], ["Sb", "16c", 0.0867, 0.0867, 0.0867]], "relaxed_in": "r²SCAN", "starting_structure": "a measured one from the Crystallography Open Database"}, "ground_state": {"method": "r²SCAN", "program": "our DFT code", "energy_above_hull_meV_per_atom": 0, "magnetic_order": "none"}, "notes_on_the_results": {"notes": ["Charges from +5 to −3 were calculated, in a supercell of 60 atoms whose images lie 9.9 Å apart. There, at one mean-value k-point, away from Γ, VASP relaxed 30 defect structures with PBEsol, and then, with r²SCAN, the best at each charge that the defect held. A relaxation stops, often at its first step in the second functional, once it is predicted to gain under 4 meV more in the first or 8 meV in the second, and that gain is counted. One that runs out of steps may have up to 50 meV left. The size correction (after Kumagai and Oba) uses a static permittivity of 31.", "Aligned by the mean electrostatic potential, HSE06's valence-band top lies 0.16 eV below r²SCAN's, and its conduction-band bottom 0.02 eV above r²SCAN's, whose gap is 0.79 eV with the supercell's settings. These values leave out spin–orbit coupling, which narrows the ground state's gap by 0.07 eV. Unless it is said below, a deep level stays put while those edges move, so its depth changes by that edge's shift.", "The level (+1/0) is shallow: no deeper state of its electron was found by a search that began in PBEsol, and a hydrogen-like model with a calculated band mass of 0.33 free-electron masses binds it by under 0.01 eV.", "At a charge of +1, it has 3 Y at 2.97 to 3.03 Å, 4 Sb at 3.09 to 3.57 Å and 6 Au at 3.25 to 3.56 Å, and one Sb atom has moved 1.7 Å away from it. At a charge of +3, it has 4 Au at 2.85 to 3.44 Å, 3 Y at 2.93 to 3.30 Å and 3 Sb at 3.05 to 3.33 Å, and one Sb atom has moved 1.6 Å away from it.", "At a charge of +5 it or the atoms near it can rearrange, but the best such structure that was found misses being stable by 0.77 eV where it comes nearest: it has 5 Au at 2.98 to 3.49 Å, 4 Sb at 3.01 to 3.58 Å and 3 Y at 3.02 to 3.17 Å, and one Sb atom has moved 1.5 Å away from it.", "The following capture's numbers are only for information, and aren't settled, since the energy of one of its two charges isn't. At a charge of +2 the defect can capture a hole from the valence-band top, which frees 0.57 eV. The atoms then move, by 3.2 amu^½ Å in mass-weighted distance, and give 0.10 eV to phonons, so the emission peaks at 0.46 eV. By the forces that set off that motion, the phonons' mean energy is 12 meV, and so the Huang–Rhys factor is 8.9. That makes the band 0.08 eV wide at half its height in the cold, and 0.17 eV at 300 K. The two states' parabolas cross 0.52 eV up, which is the classical barrier to capture without light. Any error in HSE06's gap passes into these energies. This capture is at the level (+3/+2), 0.57 eV above the valence-band top and 0.40 eV below the conduction-band bottom. That isn't among the levels above, since the state at a charge of +2 misses being stable by 0.15 eV where it comes nearest. In that state, with one unpaired electron, it has 3 Y at 2.97 to 3.13 Å, 5 Au at 3.02 to 3.60 Å and 4 Sb at 3.09 to 3.56 Å, and one Sb atom has moved 1.6 Å away from it.", "The charge +2 misses being stable by 0.15 eV. But its hole is taken to move with the valence-band top from r²SCAN to HSE06, which adds 0.16 eV, while those at +3 aren't, in much the same structure. So it may be stable, and its energy and levels aren't settled. Whether a charge more positive than +1 is stable isn't known, since that turns on an energy that this method can't give.", "These numbers aren't settled, and are only for information. With the Fermi level at the valence-band top, the formation energy came out at 2.15 eV at a charge of +5, 1.89 eV at +4, 1.38 eV at +3 and 1.95 eV at +2. Counted from the valence-band top, the runs put the level (+3/+1) at 0.42 eV.", "With the Fermi level at the valence-band top, the formation energy is 4.23 eV at a charge of −1. By these runs that charge is never stable, and in a larger cell the defect may not keep it.", "The remaining notes are on the crystal's structure and ground state.", "Without spin–orbit coupling, a narrow gap in r²SCAN of a compound of Sb, Te, Hg or Tl can be too wide as well as too narrow."], "on_the_method": {"known_error": "This sort of defect wasn't checked systematically, but donors' levels deeper than 0.1 eV were 0.4 eV from measured ones on average, and anion vacancies' 0.6 eV; formation energies were 0.5 eV off for Schottky and Frenkel pairs, nearly all in halides, and a like calculation of neutral oxygen vacancies was 0.8 eV off."}}, "run_times": {"this_property": ["Our DFT code, r²SCAN single point (20 atoms, 3×3×3 k-mesh): 10 s on 4 vCPUs (AMD EPYC).", "Our DFT code, HSE06 single point with band energies (20 atoms, 32 k-points, bands at 1 k-point): 2.7 min on 16 vCPUs (AMD EPYC).", "Our DFT code, r²SCAN single point with band energies (20 atoms, 32 k-points, bands at 4 k-points): 15 s on 4 vCPUs (AMD EPYC).", "Our DFT code, r²SCAN DFPT Γ-point phonons, permittivity and Born charges with their ground state (20 atoms, 4×4×4 k-mesh, further k-points of its own for the field's response): 4.9 min on 16 vCPUs (AMD EPYC).", "pydefect, finite-size charge corrections, 38 runs: 2 to 4 s each on 4 vCPUs (AMD EPYC), summing to 1.9 min.", "Its runs, timed or not, include those on the perfect crystal, and any on an element, but not those behind its hull of competing phases."]}}